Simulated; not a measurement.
{"material": "amorphous Nb₂O₅ on monolayer MoSe₂", "family": "amorphous insulators on monolayer channels", "design": {"channel": "MoSe2", "host": "Nb", "guest": null, "share": 0.2, "nitrogen": 0}, "what": "one periodic stack of amorphous Nb₂O₅ and monolayer MoSe₂, with two interfaces", "formula": "Mo12Nb34H8O89Se24", "method": "A stack is periodic, with one perfect trigonal prismatic sheet of 12 formula units between the two faces of a film of the insulator. The film was melted and quenched alone by the learned potential PET-MAD, with every mass set to 25 u, and four hydrogens on each face, which extra anions balance (two H₂O in an oxide). Restraints kept it within 21 Å, the anions apart, and each hydrogen on an anion near its face. That potential, with D3's dispersion, laid the sheet on the film and set the stack's height. Then r²SCAN+rVV10 relaxed its atoms for up to about eight steps at Γ, and r²SCAN at one other k-point lined up the sheet and the film's middle by the potentials at their atoms. The insulator's edges are medians over 6 cells of the glass alone, which PET-MAD quenched and r²SCAN relaxed. They are from PBE0 with 1/ε∞ of exact exchange, in one snapshot of PET-MAD's zero-point and 300 K vibrations. The sheet is cut from the 2H crystal, as r²SCAN+rVV10 relaxes that. Its edges are the free sheet's in HSE06, each moved as spin–orbit coupling moves r²SCAN's. The code is our DFT code, but for the crystal, the spin–orbit shifts and the glass's ε∞, which are VASP's.", "check_against_measurements": {"summary": "This method failed its check, against 20 barriers for holes by photoemission on MoS₂ and WS₂ of one or more layers. A change of insulator was 1.31 eV off (root mean square), where 0.5 was allowed and predicting no change gives 1.28. The values were 1.0 eV off, and the worst, one each of TiO₂ and ZnO, 2.5 eV. Three changes of channel on silica were 0.95 eV off, against 0.57. Six conduction edges by internal photoemission were from 0.4 eV too low to 1.4 eV too high. These figures are from before hydrogen was tethered to the anions in the melt. The channel's gap, which the barrier for electrons subtracts, is unchecked, as are the density, the permittivity and the bonds.", "properties": {}}, "caveats": ["The barriers rest on the dipoles of the film's faces, which the potential and the assumed amount of hydrogen set, and the standard errors leave that out. The potential feels no long-range field, and nothing keeps a film unpolarised. So a stack's barriers are for the film's middle, between faces whose own can differ by 2 eV. An insulator that is grown on a sheet may meet it quite differently, and its screening of the sheet's gap isn't included.", "A stack has a gap if r²SCAN gives it over 0.3 eV at its one k-point. The others are averaged in, and the mean is unsound if they are the majority.", "By our own rule, a cell is partly crystallised if its cations' strongest Bragg peak is over half a perfect crystal's. Glassy ones have 0.15 to 0.4 of it, and some lie between.", "The hybrid's gaps of these glasses can miss those of real films by about 2 eV either way. Silica's is 9.9 eV against a measured 8.9 (Afanas'ev and Stesmans, 2000).", "The quick quench leaves defects in some films, such as molecules of water, or silicon with under four anions."], "this_stack": {"electron_barrier_ev": -0.288, "hole_barrier_ev": 3.757, "r2scan_gap_at_one_k_point_ev": 0.793}, "mean_of_all_stacks": {"electron_barrier_ev": -0.175, "hole_barrier_ev": 3.644, "percent_with_a_gap": 100.0}, "partly_crystallised": false, "strongest_bragg_peak_of_the_cations": 0.269, "closest_pair_across_without_hydrogen": {"atoms": "Se–O", "angstrom": 2.7}, "hydrogens_on_no_anion": 0, "oxygens_with_two_or_more_hydrogens": 3, "quench_ps": 13.8, "structure_from_learned_potential": {"lattice_angstrom": [[11.46, 0.0, 0.0], [-5.73, 9.924, 0.0], [0.0, 0.0, 25.964]], "sites_fractional": [["Mo", 0.1643, 0.662, 0.0606], ["Se", 0.8309, 0.3294, 0.9955], ["Se", 0.8267, 0.3256, 0.1216], ["Mo", 0.3309, 0.9961, 0.0605], ["Se", 0.998, 0.6637, 0.9971], ["Se", 0.9964, 0.6594, 0.1246], ["Mo", 0.1649, 0.1631, 0.0607], ["Se", 0.8344, 0.8309, 0.9994], ["Se", 0.8311, 0.8302, 0.1254], ["Mo", 0.3306, 0.4951, 0.061], ["Se", 0.998, 0.1621, 0.9966], ["Se", 0.9983, 0.1645, 0.1243], ["Mo", 0.4963, 0.8277, 0.0601], ["Se", 0.1658, 0.4964, 0.9968], ["Se", 0.1628, 0.4944, 0.124], ["Mo", 0.4972, 0.3289, 0.0603], ["Se", 0.1637, 0.9954, 0.9973], ["Se", 0.1664, 0.9978, 0.125], ["Mo", 0.6644, 0.6626, 0.0612], ["Se", 0.3307, 0.3294, 0.9969], ["Se", 0.3314, 0.329, 0.1245], ["Mo", 0.8319, 0.9969, 0.0611], ["Se", 0.4973, 0.6607, 0.9975], ["Se", 0.4969, 0.6625, 0.1247], ["Mo", 0.6619, 0.1606, 0.0586], ["Se", 0.3301, 0.8289, 0.9967], ["Se", 0.3308, 0.829, 0.1242], ["Mo", 0.8297, 0.4952, 0.0599], ["Se", 0.4953, 0.1621, 0.9957], ["Se", 0.4982, 0.1625, 0.1236], ["Mo", 0.9995, 0.83, 0.0621], ["Se", 0.6635, 0.4972, 0.9967], ["Se", 0.6639, 0.4949, 0.1243], ["Mo", 0.9974, 0.3289, 0.0598], ["Se", 0.6645, 0.993, 0.9959], ["Se", 0.662, 0.9956, 0.1231], ["Nb", 0.0239, 0.7463, 0.3322], ["Nb", 0.5939, 0.8047, 0.7506], ["O", 0.1034, 0.3813, 0.4899], ["O", 0.1402, 0.3398, 0.6196], ["O", 0.7539, 0.4162, 0.3643], ["O", 0.7485, 0.9029, 0.5324], ["O", 0.2137, 0.8419, 0.3224], ["O", 0.1935, 0.1073, 0.3549], ["Nb", 0.9915, 0.5818, 0.8228], ["Nb", 0.0159, 0.0316, 0.3827], ["O", 0.2436, 0.6801, 0.5054], ["Nb", 0.0017, 0.6597, 0.648], ["O", 0.5619, 0.6751, 0.4292], ["O", 0.4009, 0.7429, 0.8789], ["O", 0.8983, 0.8468, 0.8365], ["Nb", 0.7216, 0.7107, 0.8498], ["O", 0.5663, 0.5189, 0.8344], ["O", 0.3821, 0.4987, 0.3717], ["O", 0.0327, 0.4389, 0.3234], ["O", 0.8303, 0.1708, 0.508], ["O", 0.9772, 0.5581, 0.4784], ["Nb", 0.7922, 0.4763, 0.4327], ["Nb", 0.2726, 0.6892, 0.7181], ["Nb", 0.9228, 0.8158, 0.7539], ["O", 0.1715, 0.5102, 0.6959], ["O", 0.9566, 0.4018, 0.218], ["O", 0.385, 0.3784, 0.629], ["Nb", 0.4012, 0.4385, 0.8037], ["O", 0.578, 0.0987, 0.4718], ["O", 0.8274, 0.5864, 0.8579], ["Nb", 0.2096, 0.3025, 0.4728], ["O", 0.3413, 0.5731, 0.5691], ["O", 0.5641, 0.1097, 0.2679], ["O", 0.7288, 0.9616, 0.7186], ["O", 0.2406, 0.2746, 0.5397], ["O", 0.4469, 0.8321, 0.7478], ["O", 0.3396, 0.2993, 0.4178], ["Nb", 0.6006, 0.2862, 0.319], ["O", 0.2504, 0.8654, 0.571], ["O", 0.984, 0.6532, 0.3921], ["Nb", 0.8418, 0.7982, 0.5699], ["O", 0.9595, 0.7803, 0.6874], ["O", 0.912, 0.2285, 0.6762], ["O", 0.0144, 0.7367, 0.7851], ["O", 0.6892, 0.5184, 0.6776], ["O", 0.1656, 0.7532, 0.6967], ["O", 0.1241, 0.6228, 0.6073], ["O", 0.7288, 0.5973, 0.4194], ["O", 0.5449, 0.6837, 0.6955], ["Nb", 0.1958, 0.2015, 0.6303], ["Nb", 0.5237, 0.491, 0.4205], ["Nb", 0.5531, 0.2415, 0.5154], ["Nb", 0.1595, 0.1723, 0.7692], ["O", 0.8996, 0.4324, 0.7917], ["O", 0.7277, 0.0456, 0.604], ["O", 0.2259, 0.1802, 0.6996], ["O", 0.3704, 0.8708, 0.416], ["O", 0.7947, 0.1013, 0.2286], ["O", 0.3214, 0.2434, 0.8088], ["Nb", 0.8271, 0.0326, 0.6546], ["O", 0.7587, 0.3673, 0.499], ["O", 0.6239, 0.8028, 0.8235], ["O", 0.953, 0.6271, 0.2777], ["Nb", 0.912, 0.2621, 0.3694], ["O", 0.0888, 0.125, 0.4483], ["O", 0.3677, 0.7478, 0.6501], ["Nb", 0.9265, 0.3533, 0.5095], ["Nb", 0.3308, 0.2873, 0.3401], ["Nb", 0.0278, 0.394, 0.6475], ["O", 0.9956, 0.0031, 0.7498], ["O", 0.9231, 0.4928, 0.6732], ["O", 0.2875, 0.4461, 0.8634], ["Nb", 0.2068, 0.9712, 0.5356], ["Nb", 0.265, 0.5904, 0.8463], ["Nb", 0.3361, 0.7896, 0.3482], ["O", 0.4471, 0.4318, 0.7344], ["O", 0.7952, 0.8565, 0.6305], ["O", 0.6875, 0.7202, 0.914], ["O", 0.8608, 0.9008, 0.4229], ["O", 0.3776, 0.5946, 0.7844], ["Nb", 0.5691, 0.0169, 0.4077], ["O", 0.9527, 0.1159, 0.3429], ["O", 0.9704, 0.872, 0.3377], ["O", 0.5258, 0.3642, 0.5507], ["O", 0.5817, 0.6007, 0.5961], ["O", 0.3616, 0.1129, 0.5039], ["O", 0.0721, 0.086, 0.8443], ["O", 0.1809, 0.6414, 0.7889], ["O", 0.897, 0.6755, 0.5933], ["O", 0.5894, 0.3685, 0.449], ["Nb", 0.6463, 0.014, 0.5314], ["O", 0.2162, 0.6275, 0.3936], ["O", 0.2356, 0.3488, 0.2983], ["O", 0.7067, 0.3818, 0.2609], ["O", 0.306, 0.6452, 0.3028], ["O", 0.0091, 0.0851, 0.6341], ["O", 0.7371, 0.724, 0.7593], ["O", 0.7551, 0.0999, 0.3926], ["Nb", 0.2217, 0.4794, 0.3428], ["O", 0.4833, 0.8694, 0.5541], ["O", 0.5475, 0.1487, 0.3711], ["O", 0.237, 0.0836, 0.5976], ["O", 0.6194, 0.9132, 0.4614], ["O", 0.6028, 0.1533, 0.5623], ["Nb", 0.713, 0.8076, 0.4649], ["O", 0.4114, 0.4681, 0.4847], ["O", 0.1111, 0.3372, 0.3919], ["Nb", 0.8941, 0.4318, 0.2738], ["O", 0.1503, 0.3186, 0.7716], ["O", 0.1498, 0.8533, 0.4717], ["O", 0.8944, 0.3539, 0.4243], ["O", 0.5331, 0.4072, 0.3523], ["O", 0.4178, 0.225, 0.2945], ["O", 0.5176, 0.9071, 0.3377], ["O", 0.9417, 0.3782, 0.5796], ["O", 0.7999, 0.2569, 0.313], ["O", 0.7471, 0.6946, 0.5102], ["Nb", 0.3159, 0.721, 0.582], ["Nb", 0.4339, 0.4713, 0.5618], ["O", 0.0978, 0.5576, 0.8774], ["Nb", 0.5428, 0.5227, 0.6726], ["O", 0.0119, 0.9197, 0.5448], ["Nb", 0.1501, 0.6948, 0.4544], ["H", 0.5411, 0.032, 0.29], ["H", 0.8244, 0.0849, 0.2612], ["H", 0.646, 0.1226, 0.2505], ["H", 0.8633, 0.1924, 0.2198], ["H", 0.755, 0.4947, 0.8622], ["H", 0.4937, 0.7804, 0.8653], ["H", 0.1286, 0.1132, 0.8744], ["H", 0.9976, 0.985, 0.8463]]}, "structure_after_r2scan": {"lattice_angstrom": [[11.46, 0.0, 0.0], [-5.73, 9.924, 0.0], [0.0, 0.0, 25.964]], "sites_fractional": [["Mo", 0.1566, 0.6534, 0.0605], ["Se", 0.8236, 0.3213, 0.9952], ["Se", 0.8193, 0.3175, 0.122], ["Mo", 0.3237, 0.9879, 0.0604], ["Se", 0.9908, 0.6558, 0.9968], ["Se", 0.9895, 0.6511, 0.125], ["Mo", 0.157, 0.1543, 0.0609], ["Se", 0.8288, 0.823, 0.9989], ["Se", 0.8235, 0.8216, 0.1255], ["Mo", 0.3235, 0.487, 0.0604], ["Se", 0.9906, 0.1537, 0.9964], ["Se", 0.9905, 0.156, 0.1246], ["Mo", 0.4891, 0.8194, 0.0596], ["Se", 0.158, 0.488, 0.9961], ["Se", 0.1569, 0.4868, 0.1242], ["Mo", 0.4906, 0.3209, 0.0599], ["Se", 0.1558, 0.9868, 0.9971], ["Se", 0.1593, 0.9891, 0.1254], ["Mo", 0.6575, 0.6549, 0.0607], ["Se", 0.3227, 0.32, 0.9963], ["Se", 0.3248, 0.3211, 0.1244], ["Mo", 0.824, 0.9883, 0.0609], ["Se", 0.4897, 0.6523, 0.9965], ["Se", 0.4898, 0.6543, 0.1243], ["Mo", 0.6549, 0.1522, 0.0584], ["Se", 0.3221, 0.8205, 0.9963], ["Se", 0.3238, 0.8206, 0.1241], ["Mo", 0.8228, 0.4874, 0.0597], ["Se", 0.4882, 0.1535, 0.9953], ["Se", 0.4917, 0.1546, 0.1237], ["Mo", 0.9922, 0.8212, 0.0623], ["Se", 0.6569, 0.4892, 0.9958], ["Se", 0.6569, 0.4871, 0.1241], ["Mo", 0.9903, 0.3211, 0.0597], ["Se", 0.6572, 0.9847, 0.9953], ["Se", 0.654, 0.9865, 0.1231], ["Nb", 0.0286, 0.7454, 0.3305], ["Nb", 0.5969, 0.8175, 0.7482], ["O", 0.1055, 0.3783, 0.4937], ["O", 0.1501, 0.3566, 0.6189], ["O", 0.7558, 0.4085, 0.3657], ["O", 0.7416, 0.8989, 0.5346], ["O", 0.2173, 0.8366, 0.3212], ["O", 0.2029, 0.1017, 0.3591], ["Nb", 0.9892, 0.5962, 0.8238], ["Nb", 0.027, 0.0271, 0.3878], ["O", 0.2444, 0.6813, 0.5059], ["Nb", 0.0048, 0.6651, 0.6471], ["O", 0.5719, 0.6776, 0.4251], ["O", 0.4032, 0.7605, 0.8773], ["O", 0.8959, 0.8574, 0.832], ["Nb", 0.7191, 0.7194, 0.8482], ["O", 0.5616, 0.5299, 0.8325], ["O", 0.3896, 0.4945, 0.3698], ["O", 0.0353, 0.4251, 0.3242], ["O", 0.8305, 0.1677, 0.5081], ["O", 0.9815, 0.5535, 0.4774], ["Nb", 0.7955, 0.4711, 0.4332], ["Nb", 0.2734, 0.6974, 0.7214], ["Nb", 0.921, 0.8244, 0.7517], ["O", 0.1748, 0.5184, 0.6978], ["O", 0.9605, 0.3942, 0.2191], ["O", 0.3958, 0.3919, 0.6276], ["Nb", 0.3957, 0.4488, 0.803], ["O", 0.5773, 0.0975, 0.4725], ["O", 0.8218, 0.595, 0.8561], ["Nb", 0.2184, 0.308, 0.4734], ["O", 0.3604, 0.5865, 0.5684], ["O", 0.5657, 0.1022, 0.2703], ["O", 0.7361, 0.9742, 0.7179], ["O", 0.2554, 0.2885, 0.5412], ["O", 0.4498, 0.8453, 0.7455], ["O", 0.3468, 0.2997, 0.419], ["Nb", 0.6037, 0.2794, 0.3189], ["O", 0.2357, 0.858, 0.5734], ["O", 0.9967, 0.6536, 0.3903], ["Nb", 0.8316, 0.7906, 0.5721], ["O", 0.9592, 0.781, 0.686], ["O", 0.921, 0.2373, 0.676], ["O", 0.0147, 0.7484, 0.7835], ["O", 0.6898, 0.5221, 0.6808], ["O", 0.1688, 0.7597, 0.6949], ["O", 0.1256, 0.6162, 0.6077], ["O", 0.7356, 0.5935, 0.4186], ["O", 0.5462, 0.6958, 0.6934], ["Nb", 0.2027, 0.215, 0.627], ["Nb", 0.531, 0.4913, 0.419], ["Nb", 0.5517, 0.2385, 0.5153], ["Nb", 0.1595, 0.1811, 0.7668], ["O", 0.9055, 0.4487, 0.7911], ["O", 0.7303, 0.0494, 0.6048], ["O", 0.2287, 0.1957, 0.6964], ["O", 0.3653, 0.8657, 0.4158], ["O", 0.7815, 0.099, 0.2302], ["O", 0.322, 0.2544, 0.8054], ["Nb", 0.8364, 0.0442, 0.6544], ["O", 0.7606, 0.3648, 0.4992], ["O", 0.6224, 0.8111, 0.8201], ["O", 0.9536, 0.6187, 0.2788], ["Nb", 0.9105, 0.2519, 0.3713], ["O", 0.1031, 0.126, 0.4529], ["O", 0.3676, 0.751, 0.6502], ["Nb", 0.929, 0.352, 0.511], ["Nb", 0.3351, 0.282, 0.3412], ["Nb", 0.0358, 0.4061, 0.6481], ["O", 0.9975, 0.0125, 0.7437], ["O", 0.926, 0.5005, 0.6736], ["O", 0.2868, 0.4595, 0.8623], ["Nb", 0.1991, 0.9677, 0.5372], ["Nb", 0.2657, 0.6063, 0.8471], ["Nb", 0.3374, 0.7805, 0.3472], ["O", 0.443, 0.4435, 0.7332], ["O", 0.8041, 0.8645, 0.6322], ["O", 0.6848, 0.7365, 0.9109], ["O", 0.8695, 0.9032, 0.4283], ["O", 0.3713, 0.605, 0.7829], ["Nb", 0.5644, 0.0096, 0.4092], ["O", 0.9647, 0.1152, 0.3496], ["O", 0.9746, 0.8701, 0.3412], ["O", 0.5343, 0.37, 0.5497], ["O", 0.6012, 0.6124, 0.5965], ["O", 0.3601, 0.1093, 0.5064], ["O", 0.0748, 0.0898, 0.8398], ["O", 0.1827, 0.6598, 0.7897], ["O", 0.8914, 0.6706, 0.5931], ["O", 0.5918, 0.3662, 0.4489], ["Nb", 0.6477, 0.0155, 0.5327], ["O", 0.2248, 0.6231, 0.3942], ["O", 0.2317, 0.3354, 0.3016], ["O", 0.7104, 0.3729, 0.2617], ["O", 0.306, 0.6366, 0.3032], ["O", 0.0149, 0.1009, 0.6283], ["O", 0.7357, 0.731, 0.7556], ["O", 0.7524, 0.0906, 0.3933], ["Nb", 0.2222, 0.4715, 0.3451], ["O", 0.4804, 0.8787, 0.5548], ["O", 0.5481, 0.1429, 0.3721], ["O", 0.2358, 0.0878, 0.5964], ["O", 0.6143, 0.9085, 0.4629], ["O", 0.6072, 0.1583, 0.5631], ["Nb", 0.7128, 0.8086, 0.4656], ["O", 0.4214, 0.4756, 0.4838], ["O", 0.1217, 0.339, 0.3971], ["Nb", 0.8992, 0.425, 0.2743], ["O", 0.1471, 0.3252, 0.7702], ["O", 0.1489, 0.8518, 0.4723], ["O", 0.8966, 0.3463, 0.4253], ["O", 0.5388, 0.4023, 0.3526], ["O", 0.4206, 0.2192, 0.2954], ["O", 0.5196, 0.8982, 0.3403], ["O", 0.9391, 0.3771, 0.5807], ["O", 0.8003, 0.2511, 0.3158], ["O", 0.7356, 0.6895, 0.5099], ["Nb", 0.3178, 0.7225, 0.5834], ["Nb", 0.4521, 0.4833, 0.5608], ["O", 0.0996, 0.5735, 0.8768], ["Nb", 0.5473, 0.5325, 0.674], ["O", 0.0034, 0.9125, 0.5463], ["Nb", 0.1551, 0.6969, 0.4539], ["H", 0.5447, 0.0253, 0.2926], ["H", 0.8158, 0.0724, 0.2591], ["H", 0.6464, 0.1135, 0.2514], ["H", 0.8585, 0.1816, 0.2177], ["H", 0.7487, 0.5034, 0.8606], ["H", 0.4972, 0.7957, 0.8659], ["H", 0.1242, 0.1195, 0.8716], ["H", 0.9949, 0.9895, 0.8421]]}, "definitions": "The barrier for holes is the channel's valence edge less the insulator's, and that for electrons is the insulator's conduction edge less the channel's. By our own rule, the glass's valence edge passes over one filled level for every 20 anions, which in oxides usually puts it 0.2 to 0.7 eV under the highest, and with nitrogen can put it further. Its conduction edge passes over up to as many empty levels that are spread over fewer than ten atoms.", "run_times": ["r²SCAN and HSE06 on the channel in our DFT code, 2 runs (3 to 12 atoms): 10 to 58 s each on 16 vCPUs (AMD EPYC).", "melt, quench and vibrations of the glass with PET-MAD, 6 runs (98 atoms): 1,696 to 1,790 s each on 4 vCPUs (Intel Xeon).", "r²SCAN relaxation of the glass in our DFT code, 6 runs (98 atoms): 217 to 749 s each on 16 vCPUs (AMD EPYC, Intel Xeon).", "levels of the glass in our DFT code, once with HSE06 and twice with dielectric-dependent PBE0, 6 runs (98 atoms): 242 to 459 s each on 16 vCPUs (AMD EPYC).", "melt and quench of the film with PET-MAD, 16 runs (131 atoms): 1,383 to 2,954 s each on 4 vCPUs (AMD EPYC, Intel Xeon).", "relaxation of the sheet on the film with PET-MAD and D3, 16 runs (167 atoms): 237 to 698 s each on 4 vCPUs (AMD EPYC, Intel Xeon).", "r²SCAN+rVV10 relaxation of the stack in our DFT code, 16 runs (167 atoms): 83 to 204 s each on 16 vCPUs (AMD EPYC, Intel Xeon)."]}